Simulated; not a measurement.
{"formula": "Ba2Zn3Sn", "space_group": "Fmmm", "property": "orbital make-up of the electronic states", "method": {"name": "r²SCAN, with Löwdin's projections of the states", "program": "our DFT code", "known_error": "In our tests on 61 crystals, our DFT code and VASP agreed within 0.05 eV on a centre and 1 point on a share nine times in ten, but another choice of orbitals often changes a share by 10 to 60% of itself, and typically moves a centre by 0.1 eV, or by 0.3 for an early metal's d and 0.7 for a metal's p."}, "notes": ["Our DFT code projects the states on free atoms' orbitals, made orthogonal by Löwdin's method, and our own script averages over energy, so counts and shares are approximate.", "A shell's centre is the mean energy of the middle 80% of its filled states, over all its element's atoms, and its marks are the means around their 10% and 90% points. Its count includes its share of the bonds, so a formally empty shell has one too.", "In our tests against measurement (in arXiv:1505.05245 and arXiv:2007.11150), r²SCAN put the d states of Zn and Cd 1.6 to 3.2 eV too high.", "Energies are from the Fermi level, and states are counted down to −17 eV. A shell may have gaps between its marks, so its centre is a mean and needn't be a level. Weight in a distant band can pull a mark far out, and the centre too.", "Densities of states are of both spins, and are converged to about 5%, except beside narrow peaks and in dips. Those at the Fermi level are averaged over about 0.1 eV, so beside a steep edge they take in its tail.", "The empty d shell of Ba is projected on for the shares, and not for the counts.", "The d shell of Ba is wide enough to take in part of the neighbours' states, so its weight at the Fermi level can be too high.", "These states are calculated without spin–orbit coupling, which would split Ba 5p and Sn 5p."], "caution": "Some of these results are doubtful; see the notes after them.", "values": {"filled_shells": {"Ba 5p": {"electrons_per_atom": 6.0, "centre_eV": -13.91, "lower_mark_eV": -14.1, "upper_mark_eV": -13.8}, "Zn 3d": {"electrons_per_atom": 10.0, "centre_eV": -7.36, "lower_mark_eV": -7.6, "upper_mark_eV": -7.1}, "Sn 5s": {"electrons_per_atom": 1.8, "centre_eV": -6.99, "lower_mark_eV": -8.2, "upper_mark_eV": -3.1}, "Sn 5p": {"electrons_per_atom": 4.3, "centre_eV": -1.66, "lower_mark_eV": -4.7, "upper_mark_eV": -0.4}}, "states_at_the_fermi_level_per_eV_per_atom": 0.43, "mean_states_per_eV_per_atom_in_ranges_from_the_fermi_level": {"−1.5 to 0 eV": 0.61, "−0.3 to 0 eV": 0.7, "0 to 0.3 eV": 0.55, "0 to 1.5 eV": 0.59}, "shares_at_the_fermi_level_percent": {"Ba 5d": 42, "Sn 5p": 13, "Sn 5s": 1, "the rest": 44}, "states_at_the_fermi_level_per_eV_per_atom_of_its_element": {"Ba 5d": 0.55, "Zn 3d": 0.004, "Sn 5s": 0.02, "Sn 5p": 0.34}}, "structure": {"cell": {"a": 9.39, "b": 9.635, "c": 16.016}, "sites": [["Ba", "8f", 0.25, 0.25, 0.25], ["Ba", "8h", 0, 0.2328, 0], ["Zn", "8i", 0, 0, 0.1653], ["Zn", "16n", 0.2487, 0, 0.0808], ["Sn", "8i", 0, 0, 0.3359]], "relaxed_in": "r²SCAN", "starting_structure": "a calculated one from the Alexandria database"}, "ground_state": {"method": "r²SCAN", "program": "our DFT code", "energy_above_hull_meV_per_atom": 87, "magnetic_order": "none"}, "notes_on_the_results": {"notes": ["Within 1.5 eV of the Fermi level the density of states, per eV and atom and averaged over about 0.1 eV, is highest (1.13) at +0.45 eV. It stays above half of that from +0.18 to +0.68 eV. Within 1.5 eV of the Fermi level it is lowest (0.24) at −0.65 eV.", "The rest of the states lies in shells that aren't named, such as most elements' outer s, or in no orbital, as between the atoms. At the Fermi level it is so large that the named shells are a poor description. Most metals' empty p shells aren't projected on, so their neighbours' counts and shares take in part of that weight."]}, "run_times": {"this_property": ["Our DFT code, r²SCAN single point with density of states, 2 runs (12 atoms, 6×6×6 k-mesh, 11×11×11 k-mesh for the density of states): 49 to 61 s each on 16 vCPUs (AMD EPYC).", "Of these, the runs added for the analysis of the shells (methods run: r²SCAN) used 16 vCPU-minutes.", "Of these, the runs added for the analysis of the Fermi level (methods run: r²SCAN) used 13 vCPU-minutes.", "A calculation may also rest on runs that weren't added for it."]}}